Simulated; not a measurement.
{"formula": "Nb6AlSb", "space_group": "Pm-3", "property": "magnetic moments under pressure", "method": {"name": "r²SCAN, from cells of slightly less and more volume with the shape and atoms relaxed, at 0 K", "program": "dft", "known_error": "In our tests of r²SCAN on three strongly magnetic metals, the net moment's fall with pressure was within 12% of the measured one in two of them, but three times too small in YFe₂, and in 29 crystals whose d ln m/d ln V was 1 or more, another meta-GGA found no magnetic order in half, and typically differed by a factor of two in the rest."}, "notes": ["The values leave out spin–orbit coupling."], "caution": "Some of these results are doubtful; see the notes after them.", "structure": {"cell": {"a": 5.237}, "sites": [["Nb", "6f", 0.2432, 0, 0.5], ["Al", "1a", 0, 0, 0], ["Sb", "1b", 0.5, 0.5, 0.5]], "relaxed_in": "r²SCAN", "starting_structure": "a calculated one from the Materials Project"}, "values": {"log_moment_slope_with_log_volume": 1.25, "hydrostatic_bulk_modulus_GPa": 172}, "ground_state": {"method": "r²SCAN", "program": "dft", "energy_above_hull_meV_per_atom": 27, "magnetic_order": "ferromagnetic", "kind_of_order_is_decided_in_this_method": false}, "notes_on_the_results": {"notes": ["With 2% less and more volume (steps of 0.02 in ln V), and the shape and atoms relaxed, in the same magnetic order, the pressure changes by +3.58 and −3.29 GPa, which is a bulk modulus of 172 GPa.", "The integral of the spin density's size, which is 0.16 μB per atom, changes by −2.74% when squeezed and by +2.24% when stretched, so d ln m/d ln V is 1.25. The net moment changes by −0.033 and +0.026 μB per formula unit.", "Its elastic constants didn't settle whether the structure is mechanically stable, and these results are for it with its symmetry kept.", "The remaining notes are on the crystal's structure and ground state.", "The magnetic order is undecided, since the lowest states are too close to rank with confidence. DFT often gives a metal weak moments that the real one lacks, so this one's may not be real."]}, "run_times": {"this_property": ["r²SCAN relaxation in a fixed cell, 3 runs (8 atoms, 686 k-points, spin-polarised, 3 steps): 9 to 19 s each on 16 vCPUs, summing to 38 s."]}}